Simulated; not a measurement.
{"formula": "La2AcGaN4", "space_group": "Cmcm", "property": "band gap", "method": {"name": "HSE06, without phonons or spin–orbit coupling, but for the values that name the coupling", "program": "dft", "known_error": "In our tests on 150 semiconductors to which it gave 1 to 4 eV, HSE06 missed the measured gap by 0.3 eV on average, and was up to about 1 eV too narrow in ionic ones."}, "notes": ["HSE06's band edges were sought on its k-mesh, at points where the ground state's bands lie at or near their edges, and where its own levels pointed to a narrower gap. So a place that symmetry doesn't fix is usually taken from those bands, and is only rough.", "The change that spin–orbit coupling makes to the gap is from HSE06 made self-consistent with it.", "In our tests on 16 gaps under 4 eV, HSE06 with the coupling was 0.2 eV narrower than measured on average, and it can be 1 eV narrower in an ionic crystal.", "Coordinates of k are in the reciprocal axes of the conventional cell."], "values": {"band_gap_eV": 1.23, "gap_type": "indirect", "valence_top_at": "zone-boundary point k = (0.5, 0.5, 0)", "conduction_bottom_at": "zone-boundary point k = (0, 1, 0)", "least_direct_gap_eV": 1.61, "least_direct_gap_at": "near k = (0, 0.89, 0)", "band_gap_with_spin_orbit_eV": 1.13, "least_direct_gap_with_spin_orbit_eV": 1.57}, "structure": {"cell": {"a": 3.635, "b": 12.2, "c": 12.452}, "sites": [["La", "8f", 0, 0.369, 0.0455], ["Ga", "4c", 0, 0.8278, 0.25], ["Ac", "4c", 0, 0.1014, 0.25], ["N", "4a", 0, 0, 0], ["N", "4c", 0, 0.4269, 0.25], ["N", "8f", 0, 0.2702, 0.629]], "relaxed_in": "r²SCAN", "starting_structure": "a calculated one from the Alexandria database"}, "ground_state": {"method": "r²SCAN", "program": "dft", "energy_above_hull_meV_per_atom": 58, "band_gap_eV": 0.66, "band_gap_with_spin_orbit_eV": 0.56, "magnetic_order": "none"}, "run_times": {"this_property": ["HSE06 single point with band energies (16 atoms, 96 k-points, bands at 2 k-points): 65 s on 32 vCPUs (Intel Xeon).", "HSE06 single point with band energies (16 atoms, 12 k-points, bands at 2 k-points): 26 s on 16 vCPUs (Intel Xeon).", "HSE06+SOC single point with band energies (16 atoms, 12 k-points, bands at 2 k-points): 6.1 min on 32 vCPUs (Intel Xeon).", "Together these used 3.9 vCPU-hours."]}}